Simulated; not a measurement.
{"formula": "Rb2AgPBr6", "space_group": "Fm-3m", "property": "relaxed structure and formation energy", "method": {"name": "r²SCAN+rVV10", "program": "dft"}, "notes": ["A learned potential took the relaxation's first steps, and DFT finished it. No distortion of lower symmetry was looked for, except any that an order of spins or orbitals brings, so the crystal may be unstable against one.", "The hull is built from a list of measured and predicted phases of these elements, in the same method. Most of those were relaxed by a learned potential and then loosely by DFT, which in a few left the potential's cell as it was.", "In our tests the cohesive energies of 22 transition metals missed by 0.4 eV per atom on average, and a compound carries its elements' errors in proportion.", "Our list of phases has no other structure of this formula, so none was compared.", "r²SCAN+rVV10 puts Cu's and Ag's filled d levels too high, so such a compound's gap is typically 1 to 2 eV too narrow, and can close."], "caution": "Some of these results are doubtful; see the notes after them.", "values": {"formation_energy_eV_per_atom": -1.026, "energy_above_hull_meV_per_atom": 23, "cohesive_energy_eV_per_atom": 2.75, "band_gap_eV": 0.52, "gap_is_direct": false, "least_direct_gap_eV": 1.81, "density_g_per_cm3": 4.35, "volume_Å3_per_atom": 30.1, "magnetic_order": "none", "dimensions_of_bonding": 3, "is_polar": false, "nearest_neighbours_Å": {"P–Br": 2.57, "Ag–Br": 2.75, "Rb–Br": 3.76}, "neighbours": {"Rb": "12 Br at 3.76 Å [RbBr₁₂ cuboctahedron]", "Ag": "6 Br at 2.75 Å [AgBr₆ octahedron]", "P": "6 Br at 2.57 Å", "Br": "1 P at 2.57 Å, 1 Ag at 2.75 Å (P–Br–Ag 180°) and 4 Rb at 3.76 Å"}, "lowest_mixture_of_other_formulas": [{"formula": "Rb3P2Br9", "space_group": "P-3m1", "share_of_atoms": 0.7, "formation_energy_eV_per_atom": -1.089, "structure_is_from": "our own calculations"}, {"formula": "AgBr", "space_group": "Fm-3m", "share_of_atoms": 0.15, "formation_energy_eV_per_atom": -0.436, "structure_is_from": "the Materials Project"}, {"formula": "Rb2AgBr3", "space_group": "Pnma", "share_of_atoms": 0.15, "formation_energy_eV_per_atom": -1.481, "structure_is_from": "the Materials Project"}], "energy_above_that_mixture_meV_per_atom": 23}, "structure": {"cell": {"a": 10.639}, "sites": [["Rb", "8c", 0.25, 0.25, 0.25], ["Ag", "4a", 0, 0, 0], ["P", "4b", 0.5, 0.5, 0.5], ["Br", "24e", 0.2587, 0, 0]], "relaxed_in": "r²SCAN+rVV10", "before_relaxation": {"source": "a calculated one from the Alexandria database", "space_group": "Fm-3m", "cell": {"a": 10.849}, "sites": [["Rb", "8c", 0.25, 0.25, 0.25], ["Ag", "4a", 0, 0, 0], ["P", "4b", 0.5, 0.5, 0.5], ["Br", "24e", 0.2606, 0, 0]]}}, "notes_on_the_results": {"notes": ["With a gap as narrow as this crystal's, r²SCAN+rVV10 can put the wrong valley lowest, as it does in Ge.", "Through its 6 Br, Ag shares corners with 6 P. Through its 6 Br, P shares corners with 6 Ag. That count leaves out Rb.", "The formation energy is relative to bcc Rb, fcc Ag, black P (measured enthalpies usually start from red P or else from white P, which lies higher) and solid Br₂.", "No moments survive from a start with parallel spins.", "The band gap is indirect, from X to L. The least direct gap lies at a point near k = (0.71, 0.51, 0.28). Here k is in the reciprocal axes of the conventional cell."], "on_the_method": {"known_error": "On compounds with a large volume per atom in our tests, it missed measured formation enthalpies by 0.06 eV per atom and volumes by 1.7% on average. Its competing phases and elements may have used any of our builds. Put on one zero, their energies agreed within 0.13 meV per atom in nine of ten, but about one magnetic run in fifty ended in another state."}}, "run_times": {"relaxation_and_ground_state": ["The learned potential PET-MAD, first guess at the structure, which DFT may not use (10 atoms): 15 s on 4 vCPUs (AMD EPYC).", "r²SCAN+rVV10 single point, 2 runs (10 atoms): 13 s (5×5×5 k-mesh) and 15 s (3×3×3 k-mesh, spin-polarised) on 4 vCPUs (Intel Xeon).", "r²SCAN+rVV10 relaxation (10 atoms, 3×3×3 k-mesh, 5 steps): 11 s on 4 vCPUs (Intel Xeon).", "r²SCAN+rVV10 single point with band energies, 5 runs (10 atoms, 4×4×4 k-mesh): from 8 s (bands at 9 k-points) to 19 s (bands at 31 k-points) on 4 vCPUs (Intel Xeon), summing to 64 s.", "Together these used 7.9 vCPU-minutes."]}}